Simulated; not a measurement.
{"formula": "CuZn2F8", "space_group": "P-1", "property": "magnetic ordering temperature, exchange couplings and magnons", "method": {"name": "r²SCAN+rVV10 fit to collinear orders' energies, with a classical Monte Carlo", "program": "The DFT code and UppASD 6.0.2", "known_error": "Our tests had too few crystals with such spins to give its error."}, "notes": ["The couplings are from the energies of collinear orders, with the relaxed crystal held. 14 runs were made, in cells of up to 22 atoms. The k-meshes have 80 to 96 points.", "The Curie–Weiss temperature is much rougher than an ordering temperature, and can have the wrong sign where couplings compete.", "With the same couplings, quantum spins S would have mean-field and Curie–Weiss temperatures (S + 1)/S times as large as these classical ones.", "The remaining notes are on the crystal's structure and ground state.", "Without a U, the gap in r²SCAN+rVV10 of a compound with moments on an open d shell can be several times too narrow.", "r²SCAN+rVV10 can choose the wrong magnetic order, or give one to a crystal that really has none."], "caution": "Some of these results are doubtful; see the notes after them.", "structure": {"cell": {"a": 4.153, "b": 5.193, "c": 6.357, "alpha": 80.45, "beta": 67.91, "gamma": 82.72}, "sites": [["Cu", "1a", 0, 0, 0], ["Zn", "2i", 0.157, 0.5391, 0.7026], ["F", "2i", 0.2105, 0.6533, 0.0269], ["F", "2i", -0.0215, 0.9072, 0.7414], ["F", "2i", 0.319, 0.4128, 0.4058], ["F", "2i", 0.3775, 0.1563, 0.8224]], "relaxed_in": "r²SCAN+rVV10", "starting_structure": "a calculated one from the Alexandria database"}, "values": {"neel_temperature_K": null}, "ground_state": {"method": "r²SCAN+rVV10", "program": "dft", "energy_above_hull_meV_per_atom": 114, "magnetic_order": "antiferromagnetic"}, "notes_on_the_results": {"notes": ["This fit gave KCuF₃ five times its measured temperature, so with spins on Cu none of the figures below is given as a value.", "They are fitted to E = −Σ J e·e over pairs of unit vectors, so a positive J favours parallel spins. There are 7 couplings, out to 7.7 Å, which take in those of longer bonds. The fit has no separate term for one bond within that reach, at 7.05 Å, so its coupling is either missing or taken in by others. They have as many terms as there are energies, so nothing tests the fit. The spins are Cu 1.0 μB, by the orders' net moments.", "The chief couplings in meV, each with the first atom's number of such neighbours and how their spins lie: Cu–Cu −0.39 (2 at 4.15 Å, opposed), +0.06 (2 at 5.19 Å, parallel), −0.03 (2 at 6.15 Å, parallel), −0.47 (2 at 6.22 Å, opposed), −0.03 (2 at 6.36 Å, opposed), −0.01 (2 at 7.51 Å, opposed), −0.01 (2 at 7.70 Å, parallel).", "All of one atom's couplings add up to: Cu +1.83 meV. In such a sum each counts as positive where it favours this order. In the model, parallel spins lie 1.8 meV per spin above this order, with the structure held.", "In the model this order is stable against every small turn, so no spiral, canting or other order lies lower.", "In a classical Monte Carlo (UppASD) it orders at 3.4 K, against 7.1 K in mean field. In one direction the order has next to no stiffness, so the Monte Carlo's figure depends much on the shape of the sample that was simulated, and isn't given as a value. The Curie–Weiss temperature is −6.8 K for these classical spins.", "Magnons, by UppASD's linear spin-wave theory without anisotropy: their band is 3.9 meV wide, and long waves travel at 2.7 km/s in the fastest direction. The long waves' speed in the slowest direction couldn't be settled.", "The remaining notes are on the crystal's structure and ground state.", "The crystal's relaxation moved far from the starting structure.", "The crystal's strongest bonds, judged by their lengths, formed layers before its relaxation, and now form a three-dimensional network."]}, "run_times": {"this_property": ["r²SCAN+rVV10 single point, 14 runs (22 atoms, spin-polarised): from 11 s (90 k-points) to 21 s (96 k-points) on 16 vCPUs, summing to 3.5 min.", "UppASD, classical Heisenberg Monte Carlo temperature scan with the model's ground state and spin waves (2 spins and 14 couplings per cell, supercells of some thousands of spins): 49 s on 16 vCPUs (AMD EPYC).", "Together these used 70 vCPU-minutes."]}}